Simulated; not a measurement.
{"formula": "HfZr3Sn2N2", "space_group": "P3m1", "property": "optical response and colour of a metal", "method": {"name": "r²SCAN", "program": "dft", "known_error": "In our tests on 21 metals, its reflectance near 633 nm missed the measured one by 4 percentage points in the median, but by 19 to 28 in copper, TiN and AuAl₂, and in an earlier test by 38 in VN."}, "notes": ["The spectrum is that of independent particles, without local fields or spin–orbit coupling. The free electrons' damping isn't calculated, but taken as 0.1 eV. The transitions between bands are smeared by 0.1 eV, and their lifetimes, which would smooth peaks and dips, are left out.", "A reflectance is a flat surface's at normal incidence, and the colour is that of its mirror reflection in daylight. They and ε are means over polarisations. The film is free-standing and has that mean ε, and the sunlight is AM1.5G. The sphere is far smaller than the wavelength, and a value for a range is a mean over photon energy. The dip is the lowest clear local minimum from 390 to 750 nm, and its place is only rough.", "The lowest plasmon is taken as the first energy at which ε₁ rises through zero with an ε₂ under 2, or under 5 if that zero is sharp. The strongest peak of energy loss can lie far higher. Over 8 eV ε₁ often grazes zero, so the plasmon can be many eV wide, and another zero could have counted. Its energy hasn't been tested against measurement."], "values": {"unscreened_plasma_energy_of_free_electrons_eV": 5.42, "least_unscreened_plasma_energy_over_polarisations_eV": 3.35, "polarisation_of_plasmon_and_onset": "across c", "lowest_plasmon_eV": 15.49, "interband_onset_eV": null, "reflectance_percent": {"450 nm": 57, "550 nm": 54, "633 nm": 50, "650 nm": 50}, "permittivity_at_633_nm": {"ε1": 2.9, "ε2": 18}, "dip_in_reflectance": {"wavelength_nm": 650, "reflectance_percent": 50}, "interband_ε2": {"0.5 eV": 41, "0.75 eV": 42, "1 eV": 41, "1.25 eV": 21, "1.5 eV": 17, "2 eV": 19, "3 eV": 13, "5 eV": 7.9}, "colour_CIELAB": {"L*": 78, "a*": -1, "b*": -3, "C*": 3}, "sunlight_absorbed_by_an_opaque_piece_percent": 39, "daylight_through_a_10_nm_film_percent": 22, "width_of_hyperbolic_range_eV": 0.0, "absorption_of_a_small_sphere_in_water_um2_per_um3": {"400 to 700 nm": 15, "700 to 1350 nm": 5.7}, "mean_interband_ε2_from_800_to_2500_nm": 32}, "structure": {"cell": {"a": 3.293, "c": 14.593}, "sites": [["Hf", "1a", 0, 0, 0], ["Zr", "1a", 0, 0, 0.3268], ["Zr", "1b", "1/3", "2/3", 0.4992], ["Zr", "1b", "1/3", "2/3", 0.8291], ["Sn", "1a", 0, 0, 0.6643], ["Sn", "1b", "1/3", "2/3", 0.1622], ["N", "1c", "2/3", "1/3", 0.4131], ["N", "1c", "2/3", "1/3", 0.9195]], "relaxed_in": "r²SCAN", "starting_structure": "a calculated one from the Open Quantum Materials Database"}, "ground_state": {"method": "r²SCAN", "program": "dft", "energy_above_hull_meV_per_atom": 92, "magnetic_order": "none"}, "notes_on_the_results": {"notes": ["The free electrons' plasma energy is 5.42 eV (6.2 across c and 3.4 along c). The plasmon is given for light polarised across c, where the crystal conducts best. That polarisation's ε₁ first rises through zero at 1.94 eV, but with an ε₂ of 16 that is too damped to count as a plasmon. The lowest zero that is sharp, or has little loss, is the plasmon at 15.49 eV.", "Up to 8 eV, the mean ε₂ of the transitions between bands has local peaks of 21 at 2.3 eV and 8.6 at 6.9 eV. For light polarised across c, the ε₂ of the transitions between bands is already over 1 at 0.3 eV, the lowest energy that is looked at, so no onset is given. A clear window, in which it stays under 1 just above the plasmon, is looked for only where the plasmon lies under 5 eV.", "The absorption of a small sphere of it in water has no strong, clear peak between 0.5 and 5 eV, but rises to 60 μm² per μm³ by 5 eV. The sphere's plasmon needs ε₁ near −3.5 and a small ε₂.", "From 4.76 eV to 5.65 eV, ε₁ is negative for one polarisation and positive for another, and that is the widest of several such stretches. But to count as hyperbolic it has to be larger in size than ε₂ in both, and no such range is 0.05 eV wide. Within that stretch it comes nearest at 5.25 eV, where ε is −1.6 + 7.0i across c and 2.0 + 8.8i along c."]}, "run_times": {"this_property": ["r²SCAN single point with independent-particle optics (8 atoms, 441 k-points, 113 bands, k·p interpolation between the k-points): 80 s on 4 vCPUs (AMD EPYC)."]}}